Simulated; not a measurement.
{"step": "CH3CH2I* → CH3CHI* + H*", "covered_by": "(Cp)*, 3 in the cell, or 1.9 a nm²", "abbreviations": {"Cp": "cyclopentadienyl, C5H5"}, "face": "Ir(111)", "about": "Part of a network of reactions for the thermal atomic layer deposition of Ir on itself. The slab was cut from the crystal at rev-vdW-DF2's lattice (a = 3.859 Å), and is 11.1 Å thick, with its lowest 67% of atoms held. In rev-vdW-DF2's tests of this slab with Cl, CO and an adatom, a finer k-mesh than the energies' moved an energy of adsorption by up to 0.02 eV (1.0%), a wider cell (where the site was the same) by 0.05 eV (2.3%), and more held layers by 0.06 eV (2.9%), where the percentages are of those energies' mean size.", "method": "Plane-wave PAW DFT in our DFT code. rev-vdW-DF2 made the structures and vibrations, from starts that learned potentials proposed, and r²SCAN+rVV10, optB88-vdW and RPBE are single points on those structures. optB88-vdW is close kin to rev-vdW-DF2, so their agreement shows little. RPBE has no dispersion, so it binds large fragments too weakly, to the slab and to each other. A star marks what is adsorbed. Energies are electronic, with no zero-point energy unless they say so. PET-MAD ran with D3 dispersion. The slab is Ir150, with its lowest 100 atoms held, in a cell of 1.61 nm² by 30 Å, with a dipole correction. Its k-mesh is 2×2 shifted for structures and 3×3 shifted for energies, which are extrapolated from a Gaussian smearing of 0.2 eV. Each energy had a search for lower electronic states. rev-vdW-DF2's also tested for a magnet, and the other methods have spin only where it found one. In a bond or a structure the slab's atoms are marked (s) and the layer's (l), and z is from the slab's highest atom under the layer alone. Atoms count as bonded within 1.22 times the sum of their covalent radii plus 0.1 Å, and hollows of different stacking aren't told apart. Wavenumbers are with the slab held still, so by the reduced mass the stretch of a bond to one of its atoms is too low, by up to about half where that atom is much the lighter. The layer is held still too, so the stretch of a heavy atom's bond to one of its light atoms can be several times too low. The layer's copies are spectators, and whatever the equation names is added to them. Every structure has that same count, which stay whole on the slab but are arranged anew, and its energy is taken against the layer alone, as its own search arranged it, which needn't be the lowest way. What is added can squeeze the spectators into the rest of a small cell, which can cost more than on a wide face at this coverage. Only a metal atom that is added, bare or in a complex, may bond to spectators, and not if one of its ligands is their like. Any other bond to one counts as another species, and so as another step. Whether such a layer would form, or last at a process's temperature, isn't tested here. Each reactant and product is at its lowest found, in a cell of its own with the whole layer.", "the_layer_alone_in_rev-vdW-DF2": {"copies_by_their_bonds": {"C to 1 Ir (×5)": 3}}, "search": "The learned potential PET-MAD began 36 scans and 80 guesses with the bonds half made, tried tops in 112 further arrangements of the spectators, and refined the lowest. DFT tried 1 of its lowest paths, and a lower one may exist. Moves between sites, of the spectators too, are taken to be faster than the step.", "known_errors": ["Against 15 barriers of small molecules on Ru, Rh, Ir and NiAl, derived from measurements (three are those of functionals that match molecular beams, one of them RPBE), the mean absolute error was 0.41 eV (46% of the mean size) in rev-vdW-DF2, 0.50 (55%) in r²SCAN+rVV10, 0.35 (39%) in optB88-vdW and 0.16 (18%) in RPBE. On average rev-vdW-DF2 put the 7 from the gas 0.56 eV (77%) too low, the 5 splittings on the surface 0.29 eV (31%) too low and the 3 recombinations 0.28 eV (22%) too high. In rev-vdW-DF2, 29 differences between them of over 0.2 eV (0.87 on average) were 58% off, and 86% had the right sign. So rev-vdW-DF2 missed our pass mark (0.2 eV and 25%, with differences under 50% off and 85% right in sign). RPBE met it. Trends between faces are barely tested. No measured case had a halogen, a precursor or a large ligand, or was on Mo or a silicide.", "That check is of clean faces. Among spectators only two values were checked, water's binding among O on Ru and CO's barrier to burning among O on Rh (with 0.44 of a layer, against the measured 0.5), and the mean absolute error was 0.18 eV (20% of the mean size) in rev-vdW-DF2, 0.33 (37%) in r²SCAN+rVV10, 0.18 (21%) in optB88-vdW and 0.27 (30%) in RPBE. These are too few for a pass.", "A lower arrangement may exist. A fragment that is no step's reactant has seldom had such a start.", "Of 161 random states and tops on covered faces, a search twice as long from another seed found one lower by over 0.1 eV for 29 (18%), by 1.12 eV at most, and only a higher one for 25. It found one for 1 of the 2 that had none.", "In 14 random cases with no spin in the narrower cells, VASP's r²SCAN+rVV10 gave the saddles' heights over their two ends within 0.008 eV of this program's on average (1.0% of their mean size), and 0.04 eV at worst."], "outcome": "The top is a saddle that was converged on DFT's forces, with a negative curvature along its mode. DFT relaxations from its two sides gave the structures before and after it. Those could stop at 0.05 eV/Å, so either may be a shelf and no true minimum.", "top_above_the_reactants_eV": {"covered": {"rev-vdW-DF2": 1.02, "r²SCAN+rVV10": 0.96, "optB88-vdW": 1.12, "RPBE": 1.35, "range": "0.39 eV, 35% of their mean size (0.16 eV without RPBE)"}, "clean": {"rev-vdW-DF2": 0.8, "r²SCAN+rVV10": 0.77, "optB88-vdW": 0.83, "RPBE": 0.98}}, "top_above_the_free_molecule_eV": {"covered": {"rev-vdW-DF2": 0.09, "r²SCAN+rVV10": -0.16, "optB88-vdW": 0.12, "RPBE": 1.51, "range": "1.67 eV, 355% of their mean size (0.28 eV without RPBE)", "signs": "differ"}, "clean": {"rev-vdW-DF2": -0.37, "r²SCAN+rVV10": -0.64, "optB88-vdW": -0.3, "RPBE": 0.83}}, "top_above_the_products_eV": {"covered": {"rev-vdW-DF2": 1.2, "r²SCAN+rVV10": 1.33, "optB88-vdW": 1.2, "RPBE": 0.91, "range": "0.42 eV, 36% of their mean size (0.13 eV without RPBE)"}}, "reaction_energy_eV": {"covered": {"rev-vdW-DF2": -0.17, "r²SCAN+rVV10": -0.37, "optB88-vdW": -0.09, "RPBE": 0.44, "range": "0.81 eV, 303% of their mean size (0.28 eV without RPBE)", "signs": "differ, but only by RPBE's"}}, "rise_of_the_top_from_the_clean_face_eV": {"rev-vdW-DF2": 0.46, "r²SCAN+rVV10": 0.48, "optB88-vdW": 0.42, "RPBE": 0.68, "range": "0.26 eV, 51% of their mean size (0.06 eV without RPBE)", "signs": "agree"}, "rates": {"about": "By transition-state theory, at kT/h over the highest in free energy of the top and the two sides, with no tunnelling, diffusion or count of equivalent paths. Where two fragments meet, a constant is per site, and is to be multiplied by both coverages. The adsorbate's atoms vibrate harmonically on a rigid slab, with imaginary modes and those under 50 cm⁻¹ raised to that, which understates the entropy of what is loosely bound. They leave out the layer's own vibrations and the entropy of its arrangements.", "°C": [200, 300, 400], "forward": {"rev-vdW-DF2_zero_point_change_to_the_top_eV": -0.1, "rev-vdW-DF2_prefactor_over_the_top_at_300_°C_per_s": "8.1e+11", "log10_rate_constant_per_s": {"rev-vdW-DF2": [2.1, 3.8, 5.0], "r²SCAN+rVV10": [2.7, 4.3, 5.5], "optB88-vdW": [1.1, 3.0, 4.3], "RPBE": [-1.4, 1.0, 2.6], "range": [4.1, 3.3, 2.9], "range_without_RPBE": [1.6, 1.3, 1.2]}}, "backward": {"rev-vdW-DF2_zero_point_change_to_the_top_eV": 0.0, "rev-vdW-DF2_prefactor_over_the_top_at_300_°C_per_s": "8.8e+12", "log10_rate_constant_per_s": {"rev-vdW-DF2": [0.2, 2.4, 4.0], "r²SCAN+rVV10": [-1.3, 1.2, 3.0], "optB88-vdW": [0.1, 2.4, 4.0], "RPBE": [3.3, 5.0, 6.2], "range": [4.6, 3.8, 3.2], "range_without_RPBE": [1.5, 1.2, 1.0]}}, "from_the_gas": {"about": "Of an ideal gas that is trapped at every collision, and then either leaves or takes this step, on 15 sites a nm². It assumes a free way to where the path begins, which may be a ready hole in the layer, so the real chance may be orders of magnitude lower.", "collisions_per_site_and_s_at_10_Pa": [6500.0, 5900.0, 5400.0], "log10_chance_per_collision_if_the_way_in_is_free": {"rev-vdW-DF2": [-4.9, -4.8, -4.6], "r²SCAN+rVV10": [-2.2, -2.6, -2.7], "optB88-vdW": [-5.3, -5.0, -4.9], "RPBE": [-20.1, -17.3, -15.3], "range": [17.9, 14.7, 12.6], "range_without_RPBE": [3.1, 2.4, 2.2]}}}, "in_rev-vdW-DF2": {"apart": {"CH3CH2I*": "I to 1 Ir", "CH3CHI*": "C to 1 Ir; I to 1 Ir", "H*": "H to 1 Ir"}, "along_the_path": {"before": {"eV_against_the_top_on_the_structures_mesh": -0.9, "parting_C5–H7_Å": 1.1, "bonded": "I to 1 Ir"}, "top": {"eV_against_the_top_on_the_structures_mesh": 0.0, "parting_C5–H7_Å": 1.27, "bonded": "C to 1 Ir; H to 1 Ir; I to 1 Ir"}, "after": {"eV_against_the_top_on_the_structures_mesh": -1.68, "parting_C5–H7_Å": 2.76, "bonded": "C to 1 Ir; H to 1 Ir; I to 3 Ir"}}, "at_the_top": {"bonds_to_the_slab_Å": {"C5–Ir(s)": [2.42], "H7–Ir(s)": [1.71], "I8–Ir(s)": [2.62]}, "own_bonds_Å": {"C1–H2": 1.1, "C1–H3": 1.1, "C1–H4": 1.1, "C1–C5": 1.51, "C5–H6": 1.1, "C5–H7": 1.27, "C5–I8": 2.27}, "bader_charge_e": 0.13, "bader_charges_e": {"C1": 0.03, "H2": 0.0, "H3": 0.01, "H4": 0.03, "C5": -0.21, "H6": 0.04, "H7": 0.05, "I8": 0.17}, "work_function_eV": {"the_layer_alone": 4.04, "with_it": 3.74}, "wavenumbers_cm-1": "329i 23 77 103 116 147 241 259 372 542 916 988 1005 1072 1200 1204 1345 1406 1423 1760 2915 2977 2995 3011", "to_the_nearest_spectators_Å": ["H6–H(l) 1.90", "H3–H(l) 2.24", "I8–H(l) 2.84"], "structure_Å": "C1 0.00 0.00 3.09; H2 0.18 0.33 4.12; H3 -0.46 -1.00 3.12; H4 0.96 -0.09 2.56; C5 -0.92 0.95 2.36; H6 -1.84 1.17 2.92; H7 -1.47 0.23 1.47; I8 0.00 3.02 2.48; Ir(s) -1.07 0.89 -0.05; Ir(s) 0.28 3.27 -0.12; H(l) -3.64 0.68 2.58; H(l) 0.89 -2.65 2.42; H(l) 1.36 5.52 2.57"}}, "notes": ["Some of the clean face's values are from a cell of another width.", "Past the top further bonds part, to give CH3CH* + H* + I*, so the path doesn't end at the equation's products.", "In RPBE the reactant lies above the free molecule at this structure, so barriers and rates from that state mean little there."], "doubts": ["The barrier to getting through the layer from the gas has no estimate here, and may be what limits this step."], "run_times": ["a search for a fragment's layers with the learned potential PET-MAD (230 atoms): 4,885 s on 16 vCPUs (AMD EPYC).", "anneals by molecular dynamics, and relaxations with a learned potential, and not DFT (180 atoms): 146 s on one shared H100.", "relaxations with a learned potential, and not DFT (180 atoms): 1 s on one shared H100.", "rev-vdW-DF2 relaxation of a slab in our DFT code, 4 runs (180 atoms): 257 to 403 s each on 16 vCPUs (AMD EPYC, Intel Xeon).", "a run of our DFT code that needed more memory, 2 runs (180 to 188 atoms): 242 to 338 s each on 16 vCPUs (AMD EPYC).", "rev-vdW-DF2 single point on a slab in our DFT code, with a search for lower electronic states, 2 runs (180 to 188 atoms): 884 to 1,076 s each on 32 vCPUs (AMD EPYC, Intel Xeon).", "a search for a fragment's poses with the learned potential PET-MAD (158 atoms): 838 s on 16 vCPUs (AMD EPYC).", "a search for a step's saddles with the learned potential PET-MAD, 2 runs (158 to 188 atoms): 1,696 to 10,521 s each on 16 vCPUs (Intel Xeon).", "a search for a fragment's poses among spectators with the learned potential PET-MAD (188 atoms): 695 s on 16 vCPUs (AMD EPYC).", "rev-vdW-DF2 search for a saddle and its ends in our DFT code, with the learned potential PET-MAD choosing the steps (188 atoms): 2,703 s on 16 vCPUs (Intel Xeon).", "r²SCAN+rVV10 single point on a slab in our DFT code, with a search for lower electronic states, 2 runs (180 to 188 atoms): 746 to 830 s each on 16 vCPUs (AMD EPYC).", "optB88-vdW single point on a slab in our DFT code, with a search for lower electronic states, 2 runs (180 to 188 atoms): 331 to 487 s each on 16 vCPUs (AMD EPYC, Intel Xeon).", "RPBE single point on a slab in our DFT code, with a search for lower electronic states, 2 runs (180 to 188 atoms): 235 to 409 s each on 16 vCPUs (AMD EPYC).", "rev-vdW-DF2 single point on a slab in our DFT code, with a search for lower electronic states (180 atoms): 118 s on 16 vCPUs (AMD EPYC).", "rev-vdW-DF2 force constants of an adsorbate by finite differences in our DFT code, 2 runs (188 atoms): 2,062 to 3,004 s each on 16 vCPUs (Intel Xeon)."]}